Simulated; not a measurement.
{"formula": "Ca3SbAs", "space_group": "Pmmn", "property": "Seebeck coefficient against doping and temperature", "of": {"carriers": "electrons"}, "method": {"name": "Boltzmann equation at a constant relaxation time, on r²SCAN's bands with spin–orbit coupling and without rVV10", "program": "The DFT code and BoltzTraP2 26.3.1", "known_error": "In our tests on 18 doped crystals with gaps under 1 eV in r²SCAN, it missed 76 measured coefficients by 24 μV/K in the median, and nine in ten by under 100. Our checks add no k-points between the lines that a note describes, so a value can occasionally be off by several times what they show, above all where many bands cross near an edge, as in a supercell."}, "notes": ["Each mass is that of one parabolic band with as many electrons and the same conductivity or Seebeck coefficient. Those are of the electrons alone, and count the undoped crystal's own among them.", "The values without an axis are for grains of all orientations side by side.", "While one sign of carrier conducts, the coefficient depends on how the relaxation time changes with energy, and not on its length. The second set of values has scattering in proportion to the density of states, which in doped crystals missed measurements by more, nearly always falling short, and sometimes had the wrong sign.", "The highest power factor is sought among the dopings of 10¹⁷ to 10²¹ per cm³ that give the coefficient the carriers' own sign, and leave the Fermi level within 0.5 eV of the gap.", "Doping only moves the Fermi level in the static crystal's bands, which is crude at 10²¹ per cm³. Phonon drag and polarons are left out, and whether the crystal can be so doped or so heated isn't calculated.", "The remaining notes are on the crystal's structure and ground state.", "Without spin–orbit coupling, a narrow gap in r²SCAN+rVV10 of a compound of Sb, Te, Hg or Tl can be too wide as well as too narrow."], "caution": "Some of these results are doubtful; see the notes after them.", "values": {"net_doping_per_cm3": [1e+18, 1e+19, 1e+20, 1e+21], "seebeck_coefficient_microvolt_per_K": {"300 K": [-432, -247, -144, -60], "600 K": [-614, -420, -248, -106], "900 K": [-629, -499, -309, -138]}, "seebeck_coefficient_with_scattering_by_density_of_states_microvolt_per_K": {"300 K": [-357, -168, -12, -36], "600 K": [-474, -278, -103, -45], "900 K": [-493, -361, -175, -63]}, "seebeck_coefficient_by_axis_microvolt_per_K": {"a": {"300 K": [-420, -232, -120, -54], "600 K": [-587, -392, -224, -97], "900 K": [-640, -478, -290, -129]}, "b": {"300 K": [-424, -236, -112, -40], "600 K": [-574, -379, -207, -88], "900 K": [-329, -463, -280, -135]}, "c": {"300 K": [-459, -277, -183, -67], "600 K": [-656, -461, -280, -114], "900 K": [-708, -524, -329, -144]}}, "conductivity_over_relaxation_time_1e18_per_ohm_m_s": {"300 K": [0.056, 0.54, 4.5, 31], "600 K": [0.041, 0.4, 3.7, 29], "900 K": [0.036, 0.33, 3.2, 27]}, "conductivity_over_relaxation_time_by_axis_1e18_per_ohm_m_s": {"a": {"300 K": [0.088, 0.84, 6.0, 32], "600 K": [0.054, 0.53, 4.6, 30], "900 K": [0.042, 0.38, 3.6, 27]}, "b": {"300 K": [0.028, 0.28, 2.0, 8.2], "600 K": [0.017, 0.16, 1.4, 7.7], "900 K": [0.015, 0.11, 1.0, 7.3]}, "c": {"300 K": [0.051, 0.51, 5.3, 53], "600 K": [0.052, 0.52, 5.2, 50], "900 K": [0.052, 0.49, 4.9, 46]}}, "undoped_seebeck_coefficient_microvolt_per_K": {"600 K": -93, "900 K": -125}, "undoped_seebeck_coefficient_with_scattering_by_density_of_states_microvolt_per_K": {"600 K": -153, "900 K": -49}, "undoped_seebeck_coefficient_by_axis_microvolt_per_K": {"a": {"600 K": -595, "900 K": -370}, "b": {"600 K": 690, "900 K": 492}, "c": {"600 K": -818, "900 K": -683}}, "undoped_conductivity_over_relaxation_time_1e18_per_ohm_m_s": {"600 K": 0.00029, "900 K": 0.014}, "undoped_conductivity_over_relaxation_time_by_axis_1e18_per_ohm_m_s": {"a": {"600 K": 0.00026, "900 K": 0.013}, "b": {"600 K": 0.00038, "900 K": 0.017}, "c": {"600 K": 0.00023, "900 K": 0.013}}, "undoped_carriers_of_each_sign_per_cm3": {"600 K": 3700000000000000.0, "900 K": 2.4e+17}, "fermi_level_above_the_conduction_band_bottom_eV": {"300 K": [-0.06, 0.01, 0.1, 0.24], "600 K": [-0.21, -0.09, 0.05, 0.23], "900 K": [-0.39, -0.21, -0.03, 0.2]}, "conductivity_mass_in_electron_masses": {"300 K": [0.51, 0.52, 0.63, 0.91], "600 K": [0.69, 0.7, 0.76, 0.96], "900 K": [0.85, 0.85, 0.88, 1.1]}, "seebeck_mass_in_electron_masses": {"300 K": [0.62, 0.66, 1.2, 2.0], "600 K": [1.3, 1.3, 1.6, 1.9], "900 K": [1.6, 1.6, 1.7, 1.8]}, "highest_power_factor_over_relaxation_time_1e10_W_per_m_K2_s": {"300 K": 15, "600 K": 36, "900 K": 52}, "doping_at_that_power_factor_per_cm3": {"300 K": 4e+20, "600 K": 6e+20, "900 K": 7e+20}, "seebeck_coefficient_at_that_power_factor_microvolt_per_K": {"300 K": -102, "600 K": -142, "900 K": -163}, "gap_of_these_bands_eV": 1.0}, "structure": {"origin_choice": 2, "cell": {"a": 4.525, "b": 7.194, "c": 9.097}, "sites": [["Ca", "2a", 0.25, 0.25, 0.0707], ["Ca", "4e", 0.25, 0.0124, 0.6632], ["Sb", "2b", 0.25, 0.75, 0.1505], ["As", "2a", 0.25, 0.25, 0.3941]], "relaxed_in": "r²SCAN+rVV10", "starting_structure": "a calculated one from the Alexandria database"}, "ground_state": {"method": "r²SCAN+rVV10", "program": "dft", "energy_above_hull_meV_per_atom": 6, "magnetic_order": "none"}, "notes_on_the_results": {"notes": ["The undoped crystal's own electrons and holes change the coefficient by 10 μV/K or more up to 10¹⁸ per cm³ at 900 K, and the second set's often at heavier doping and lower temperature too. Those values hang on the gap, and on giving electrons and holes the same relaxation time. r²SCAN usually makes a gap too narrow. HSE06 gives these bands a gap of 1.19 eV.", "The bands have a gap of 1.00 eV, against a gap of 1.04 eV without spin–orbit coupling.", "Within 0.3 eV of their bottom, the conduction bands have minima at Γ (one valley) and at the zone-boundary point k = (0.5, 0.5, 0.5) (one valley, shared by 2 bands, 0.13 eV higher). Here k is in the reciprocal axes of the conventional cell. Valleys with a barrier of under 15 meV between them count as one. Where two bands cross, the interpolation can make the crossing look like a valley.", "The sums count the calculated bands' states within 1.2 eV of the band edges, with BoltzTraP2's limit on the Fermi function's argument (fd._FD_XMAX) set to 60. For the second set, our script finds the mean squared velocity at each energy in bins of 0.005 meV, on up to eight randomly shifted k-meshes.", "BoltzTraP2 interpolated the bands from 747 k-points that symmetry leaves distinct, and misses further points near the edges by about 1 meV. The crystal's lattice planes lie up to 9.1 Å apart, so each k-point near a band edge was put on a line of 16 across the zone, at right angles to those planes. As a check, the sums were repeated with lines of half as many, and with a Fourier series that is smoother from one line to the next, each time with other random shifts. That changes the given tables of Seebeck coefficients and conductivities by 1% or less, with a coefficient's size taken as at least 86 μV/K and at most 500.", "The undoped values hang on the gap, and the coefficient above all on the assumption that electrons and holes have the same relaxation time. At 600 K they hold only for a perfect crystal, since a real one's defects can outnumber so few carriers. At 300 K so few carriers cross the gap that they aren't given."]}, "run_times": {"this_property": ["r²SCAN single point, 2 runs (10 atoms): 8 s (36 k-points) and 15 s (120 k-points) on 4 vCPUs (AMD EPYC).", "r²SCAN single point with band energies, 2 runs (10 atoms, 36 k-points): 15 s (bands at 69 k-points) and 16 s (bands at 4 k-points) on 4 vCPUs.", "r²SCAN+SOC single point with band energies, 3 runs (10 atoms, 36 k-points): from 13 s (bands at 36 k-points) to 52 s (bands at 39 k-points) on 16 vCPUs, summing to 89 s.", "r²SCAN+SOC single point with band energies, 3 runs (10 atoms, 36 k-points): from 68 s to 2.1 min (both of those: bands at 203 k-points) on 16 vCPUs (Intel Xeon), summing to 5.3 min.", "BoltzTraP2, band interpolation and Boltzmann transport, 3 runs (10 atoms, 13 bands): from 12 s (747 irreducible k-points) to 15 s (403 irreducible k-points) on 4 vCPUs (AMD EPYC), summing to 40 s.", "BoltzTraP2, band interpolation and search for valleys (10 atoms, 13 bands, 143 irreducible k-points): 3 s on 4 vCPUs (AMD EPYC).", "Together these used 1.9 vCPU-hours."]}}